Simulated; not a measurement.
{"formula": "RbAgI2", "space_group": "Cmcm", "property": "spin–orbit splittings at the band edges", "method": {"name": "r²SCAN with spin–orbit coupling", "program": "dft", "known_error": "In our tests on 11 semiconductors with no atom heavier than tellurium, r²SCAN's split-off energies were typically 5% under the measured ones (in Carrier and Wei, arXiv:cond-mat/0403409), while its gaps are usually too narrow, and its spin splittings have had only one test against measurement (Sakano et al., arXiv:1205.3005)."}, "notes": ["The bands, and so the gap, were made self-consistent with spin–orbit coupling, with no atom moved.", "The crystal has an inversion, which with time reversal keeps every level twofold, so no band's spins are split.", "Coordinates of k are in the reciprocal axes of the conventional cell.", "The remaining notes are on the crystal's structure and ground state.", "r²SCAN+rVV10 puts Cu's and Ag's filled d levels too high, so such a compound's gap is typically 1 to 2 eV too narrow, and can close.", "With spin–orbit coupling a gap in r²SCAN+rVV10 is usually too narrow, so it needn't be nearer the real one than the gap without."], "values": {"r²SCAN_gap_without_the_coupling_eV": 2.52, "r²SCAN_gap_with_the_coupling_eV": 2.37, "valence_top_at": "Γ", "conduction_bottom_at": "Γ", "valence_spin_splitting_meV": 0, "valence_spin_splitting_coefficient_α_eV_Å": 0, "conduction_spin_splitting_meV": 0, "conduction_spin_splitting_coefficient_α_eV_Å": 0}, "structure": {"cell": {"a": 4.796, "b": 16.028, "c": 8.281}, "sites": [["Rb", "4c", 0, 0.3852, 0.25], ["Ag", "4c", 0, 0.1244, 0.25], ["I", "4a", 0, 0, 0], ["I", "4c", 0, 0.7144, 0.25]], "relaxed_in": "r²SCAN+rVV10", "starting_structure": "a calculated one, made by putting other elements into a structure from the Materials Project or the Crystallography Open Database and relaxing it with the learned potential PET-OMat"}, "ground_state": {"method": "r²SCAN+rVV10", "program": "dft", "energy_above_hull_meV_per_atom": 23, "magnetic_order": "none"}, "notes_on_the_results": {"notes": ["Without the coupling, the valence edge at the zone-boundary point k = (0, 1, 0) has three levels within 506 meV. With it, the second pair of levels there lies 409 meV lower than the first, and the third 649 meV lower. The closest fit to one threefold level has a split-off energy of 300 meV. That doesn't count as a value, since levels so far apart may be unrelated, and fit by chance.", "Without the coupling, the conduction edge isn't a threefold level that lies clear of the other bands, so it gets no split-off energy."]}, "run_times": {"this_property": ["r²SCAN single point, 2 runs (8 atoms): 12 s (45 k-points) and 23 s (144 k-points) on 4 vCPUs (Intel Xeon).", "r²SCAN single point with band energies, 2 runs (8 atoms, 45 k-points): 13 s (bands at 8 k-points) and 34 s (bands at 48 k-points) on 4 vCPUs (Intel Xeon).", "r²SCAN+SOC single point with band energies (8 atoms, 45 k-points, with a search for the band edges over many further k-points): 33 s on 16 vCPUs (Intel Xeon).", "Together these used 14 vCPU-minutes."]}}